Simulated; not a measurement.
{"formula": "AcRhTeO6", "space_group": "P312", "property": "orbital make-up of the electronic states", "method": {"name": "r²SCAN, with Löwdin's projections of the states", "program": "our DFT code", "known_error": "In our tests on 61 crystals, our DFT code and VASP agreed within 0.05 eV on a centre and 1 point on a share nine times in ten, but another choice of orbitals often changes a share by 10 to 60% of itself, and typically moves a centre by 0.1 eV, or by 0.3 for an early metal's d and 0.7 for a metal's p."}, "notes": ["Our DFT code projects the states on free atoms' orbitals, made orthogonal by Löwdin's method, and our own script averages over energy, so counts and shares are approximate.", "A shell's centre is the mean energy of the middle 80% of its filled states, over all its element's atoms, and its marks are the means around their 10% and 90% points. Its count includes its share of the bonds, so a formally empty shell has one too.", "What a shell has below the lowest energy that is counted, as in the 2s bands of N, O and F, is left out, so its count can be short.", "Energies are from the valence-band top, and states are counted down to −12 eV, or −17 for Te 5s. A shell may have gaps between its marks, so its centre is a mean and needn't be a level. Weight in a distant band can pull a mark far out, and the centre too.", "The shares of the highest filled and the lowest empty state are means over any states that are degenerate with them. Those within 0.3 eV can differ, since a flatter band nearby can outweigh that state.", "The rest of the states lies in shells that aren't named, such as most elements' outer s, or in no orbital, as between the atoms. Most metals' empty p shells aren't projected on, so their neighbours' counts and shares take in part of that weight.", "The d shell of Ac is wide enough to take in part of the neighbours' states, so its weight in the filled states can be too high.", "The f shell of Ac is empty in the free atom, so its count is mixed in from other states, and its weight in the filled states depends much on the projection.", "These states are calculated without spin–orbit coupling, which would split Te 5p.", "The remaining notes are on the crystal's structure and ground state.", "In our tests on compounds of Rh, Ir, Pd, Pt or Au with oxygen or a halogen, the gap in r²SCAN was typically 30 to 50% narrower than HSE06's, which may itself be too wide."], "structure": {"cell": {"a": 5.266, "c": 5.384}, "sites": [["Rh", "1a", 0, 0, 0], ["Ac", "1d", "1/3", "2/3", 0.5], ["Te", "1e", "2/3", "1/3", 0], ["O", "6l", 0.3471, 0.0434, 0.7975]], "relaxed_in": "r²SCAN", "starting_structure": "a calculated one from the Alexandria database"}, "values": {"filled_shells": {"Rh 4d": {"electrons_per_atom": 7.3, "centre_eV": -1.98, "lower_mark_eV": -5.8, "upper_mark_eV": -0.1}, "Ac 6d": {"electrons_per_atom": 0.9, "centre_eV": -4.25, "lower_mark_eV": -6.8, "upper_mark_eV": -1.8}, "Ac 5f": {"electrons_per_atom": 0.4, "centre_eV": -3.59, "lower_mark_eV": -6.3, "upper_mark_eV": -1.4}, "Te 5s": {"electrons_per_atom": 0.8, "centre_eV": -10.23, "lower_mark_eV": -11.7, "upper_mark_eV": -5.6}, "Te 5p": {"electrons_per_atom": 1.3, "centre_eV": -6.55, "lower_mark_eV": -7.0, "upper_mark_eV": -4.0}, "O 2p": {"electrons_per_atom": 4.8, "centre_eV": -3.76, "lower_mark_eV": -6.5, "upper_mark_eV": -1.8}}, "shares_within_0.3_eV_of_the_valence_band_top_percent": {"Rh 4d": 66, "O 2p": 30, "Ac 6d": 1, "Te 5p": 1, "Ac 5f": 1, "the rest": 2}, "shares_within_0.3_eV_of_the_conduction_band_bottom_percent": {"Rh 4d": 53, "O 2p": 26, "Ac 6d": 4, "Te 5p": 3, "Te 5s": 2, "Ac 5f": 1, "the rest": 12}, "shares_of_the_highest_filled_state_percent": {"Rh 4d": 62, "O 2p": 35, "Ac 5f": 1, "Te 5p": 1, "Ac 6d": 1, "the rest": 1}, "shares_of_the_lowest_empty_state_percent": {"Rh 4d": 51, "O 2p": 23, "Ac 6d": 6, "Te 5s": 5, "Te 5p": 3, "the rest": 12}}, "ground_state": {"method": "r²SCAN", "program": "our DFT code", "energy_above_hull_meV_per_atom": 0, "magnetic_order": "none"}, "run_times": {"this_property": ["Our DFT code, r²SCAN single point with density of states (9 atoms, 180 k-points, 1,584-point k-mesh for the density of states): 22 s on 16 vCPUs (Intel Xeon)."]}}